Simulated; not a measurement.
{"formula": "WRu7", "space_group": "P-6m2", "property": "Bader charges", "method": {"name": "r²SCAN, with Bader's analysis of the density", "program": "our DFT code", "known_error": "In our tests on over 100 crystals, our DFT code's and VASP's mean charges of an element differed by 0.01 e in the median, and by about 0.3 e at most, in perchlorates, where our DFT code's match a calculation with all the electrons."}, "notes": ["Sites are numbered by element in the order of the structure's list, and are given only where an element's atoms differ by 0.05 e or more.", "A Bader charge is not an oxidation state: in a salt it's usually smaller, and in an alloy it also counts how the atoms share the space.", "Our own script averages the atoms' charges, and gives any maximum of the density on a bond between two like atoms of a non-metal or metalloid to those atoms.", "Electrons between the atoms, as in an electride, count as an atom's unless the density has a maximum there.", "The values leave out spin–orbit coupling."], "values": {"mean_charges_e": {"W": 0.89, "Ru": -0.13}, "charges_of_unlike_sites_e": {"Ru1": 0.02, "Ru2": -0.14, "Ru3": -0.16}, "mean_basin_volumes_Å3": {"W": 13.1, "Ru": 13.9}}, "structure": {"cell": {"a": 5.44, "c": 4.299}, "sites": [["W", "1a", 0, 0, 0], ["Ru", "1d", "1/3", "2/3", 0.5], ["Ru", "3j", 0.4966, 0.5034, 0], ["Ru", "3k", 0.8309, 0.1691, 0.5]], "relaxed_in": "r²SCAN", "starting_structure": "an ordered model of a disordered alloy, made by putting other elements into a structure from the Materials Project or the Crystallography Open Database and relaxing it with the learned potential PET-OMat"}, "ground_state": {"method": "r²SCAN", "program": "our DFT code", "energy_above_hull_meV_per_atom": 0, "magnetic_order": "none"}, "run_times": {"this_property": ["Our DFT code, r²SCAN single point with Bader charges (8 atoms, 972 k-points): 30 s on 4 vCPUs (AMD EPYC)."]}}